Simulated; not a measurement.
{"formula": "Ba4(HF2)(PF6)3F4", "space_group": "P-1", "property": "elastic stiffness", "method": {"name": "r²SCAN, from the stresses under strains of about 1% with the atoms relaxed, at 0 K", "program": "dft", "known_error": "In our tests of r²SCAN on semiconductors and insulators without moments, the bulk modulus was typically 6% from the measured one (167 crystals), and the shear modulus 4%, mostly too high (57)."}, "notes": ["The constants are the independent ones, in Voigt's notation, with x along a and y in the plane of a and b.", "The first three moduli are a polycrystal's, as Hill's means of Reuss's and Voigt's bounds, and they give the sound speeds and the Debye temperature. The hydrostatic bulk modulus is a single crystal's, in the limit of zero pressure. The minimum conductivity is Cahill's estimate of what vibrations alone would carry in the same solid fully disordered, at high temperature, and isn't the crystal's.", "An elastically stable crystal can still have unstable vibrations.", "The remaining notes are on the crystal's structure and ground state.", "The gap of a halide in r²SCAN is typically 25 to 35% too narrow, by our tests."], "structure": {"cell": {"a": 4.713, "b": 9.039, "c": 11.57, "alpha": 67.67, "beta": 85.57, "gamma": 78.45}, "sites": [["Ba", "2i", 0.25, 0.1978, 0.2048], ["Ba", "2i", 0.4036, 0.4376, 0.7473], ["P", "1a", 0, 0, 0], ["P", "2i", 0.1606, 0.2193, 0.561], ["H", "1e", 0.5, 0.5, 0], ["F", "2i", 0.0176, 0.7202, 0.3336], ["F", "2i", 0.0414, 0.0515, 0.6186], ["F", "2i", 0.1116, 0.6973, 0.5313], ["F", "2i", 0.1211, 0.1685, 0.9561], ["F", "2i", 0.1368, 0.4776, 0.2216], ["F", "2i", 0.1985, 0.949, 0.8962], ["F", "2i", 0.261, 0.9124, 0.1007], ["F", "2i", 0.2887, 0.7145, 0.7677], ["F", "2i", 0.2865, 0.388, 0.5072], ["F", "2i", 0.343, 0.1616, 0.4578], ["F", "2i", 0.4093, 0.3999, 0.9863], ["F", "2i", 0.4352, 0.1379, 0.6569]], "relaxed_in": "r²SCAN", "starting_structure": "a calculated one from the Materials Project"}, "values": {"bulk_modulus_GPa": 30.8, "shear_modulus_GPa": 14.6, "young_modulus_GPa": 37.8, "poisson_ratio": 0.3, "elastically_stable": true, "elastic_constants_GPa": {"C11": 73.1, "C12": 17.1, "C13": 12.8, "C22": 46.6, "C23": 20.6, "C33": 60.8, "C44": 13.4, "C55": 9.2, "C66": 13.5, "C14": 0.2, "C15": -1.9, "C16": 2.3, "C24": 0.6, "C25": 1.2, "C26": 1.3, "C34": 1.0, "C35": -0.7, "C36": 4.0, "C45": 2.2, "C46": 1.4, "C56": 1.3}, "density_g_per_cm3": 4.09, "hydrostatic_bulk_modulus_GPa": 30.3, "bulk_modulus_bounds_GPa": [30.3, 31.3], "shear_modulus_bounds_GPa": [13.3, 15.9], "universal_anisotropy_index": 1.0, "bulk_over_shear_modulus": 2.11, "young_moduli_along_x_y_z_GPa": [65.5, 36.9, 50.2], "linear_compressibilities_along_x_y_z_per_TPa": [8.89, 13.8, 10.4], "longitudinal_sound_speed_km_per_s": 3.51, "transverse_sound_speed_km_per_s": 1.89, "mean_sound_speed_km_per_s": 2.11, "debye_temperature_K": 261, "minimum_lattice_thermal_conductivity_W_per_m_K": 0.7}, "ground_state": {"method": "r²SCAN", "program": "dft", "energy_above_hull_meV_per_atom": 8, "magnetic_order": "none"}, "run_times": {"this_property": ["r²SCAN relaxation in a fixed cell for the elastic constants, 13 runs (32 atoms, 48 k-points): from 23 s (4 steps) to 51 s (7 steps) on 16 vCPUs (AMD EPYC), summing to 8.9 min."]}}